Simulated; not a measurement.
{"fragment": "CHCC", "formula": "C3H", "face": "Ti₅Si₃(0001)", "about": "Part of a network of reactions for the thermal atomic layer deposition of Ti5Si3 on itself. The slab was cut from the crystal at rev-vdW-DF2's lattice (a = 7.444, c = 5.105 Å), and is 7.7 Å thick, with its lowest 53% of atoms held and Si and Ti outermost. In rev-vdW-DF2 it had the lowest surface energy of 13 endings of 3 low-index faces that aren't polar, each in its smallest cell, at chemical potentials midway between those of the film's equilibria with its two neighbouring solids. It's a magnet in rev-vdW-DF2, with up to 0.3 μB on an atom, and the learned potentials that proposed its structures take no spin. In rev-vdW-DF2's tests of this slab with Cl, CO and an adatom, a finer k-mesh than the energies' moved an energy of adsorption by up to 0.005 eV (0.2%), and more held layers by 0.08 eV (3.8%), where the percentages are of those energies' mean size. The moments lie in the slab's held underside, and the calculated crystal has none. They vary by a few μB a cell with the method and the k-mesh, at little cost in energy. r²SCAN+rVV10 would make the clean slab a stronger magnet, and 10 meV an atom lower than without spin, but that state isn't used.", "method": "Plane-wave PAW DFT. rev-vdW-DF2 made the structures and vibrations, from starts that learned potentials proposed, and r²SCAN+rVV10, optB88-vdW and RPBE are single points on those structures. optB88-vdW is close kin to rev-vdW-DF2, so their agreement shows little, and RPBE has no dispersion, so it binds large fragments too weakly. A star marks what is adsorbed. Each fragment is alone in its cell on a clean face, where a film that grows is crowded and rough. Energies are electronic, with no zero-point energy unless they say so. The slab is Ti54Si36, with its lowest 48 atoms held, in a cell of 1.44 nm² by 22.5 Å, with a dipole correction. Its k-mesh is 2×2 shifted for structures and 3×3 shifted for energies, which are extrapolated from a Gaussian smearing of 0.2 eV. Each energy had a search for lower electronic states. rev-vdW-DF2's also tested for a magnet, and the other methods have spin only where it found one. Free molecules and solids were relaxed in rev-vdW-DF2 too, in cells and meshes of their own, and each method has one cutoff for them and the slab. Atoms count as bonded within 1.22 times the sum of their covalent radii plus 0.1 Å, and hollows of different stacking aren't told apart. Wavenumbers are with the slab held still, so by the reduced mass the stretch of a bond to one of its atoms is too low, by up to about half where that atom is much the lighter.", "search": "The learned potential PET-MAD relaxed 112 starts, which were made by docking it at random sites. It then tried 64 changes to the lowest. Another learned potential relaxed 144 more starts. DFT relaxed 2 of the proposed structures.", "known_errors": ["Against 9 binding energies of H, O and small molecules on Ru, Rh and Ir, derived from measurements, the mean absolute error was 0.33 eV (29% of the mean size) in rev-vdW-DF2, 0.49 (43%) in r²SCAN+rVV10, 0.33 (29%) in optB88-vdW and 0.29 (25%) in RPBE. In rev-vdW-DF2, all of them were too strong. RPBE's error is mostly that of NH₃ and two alkanes, which it binds too weakly or not at all. In rev-vdW-DF2, 7 differences between them of over 0.2 eV (0.61 on average) were 25% off, and 100% had the right sign. So rev-vdW-DF2 missed our pass mark (0.2 eV and 25%, with differences under 50% off and 85% right in sign). Trends between faces are barely tested. No measured case had a halogen, a precursor or a large ligand, or was on Mo or a compound.", "A random 75 early fragments were searched again, about three times as hard and from another seed. In rev-vdW-DF2 that found a state over 0.1 eV lower (3% of a mean formation energy) in 6 of them, by at most 0.8 eV. The larger ones among them had had about 50 to 65 starts on PET-MAD, where later ones have 112."], "first_starts_that_became_something_else_on_PET-MAD": {"cyclo[CCCH]*": 1}, "formation_energy_eV": {"reaction": "3 CH4(g) → CHCC* + 5.5 H2(g)", "rev-vdW-DF2": 2.66, "r²SCAN+rVV10": 3.07, "optB88-vdW": 2.72, "RPBE": 3.83, "range": "1.17 eV, 38% of their mean size (0.41 eV without RPBE)", "signs": "agree"}, "in_rev-vdW-DF2": {"bonded": "C to 1 Si and 2 Ti (×2); C to 3 Ti", "bonds_to_the_slab_Å": {"C1–Si(s)": [1.83], "C1–Ti(s)": [2.09, 2.12], "C2–Ti(s)": [2.17, 2.18, 2.18], "C3–Si(s)": [1.96], "C3–Ti(s)": [2.17, 2.32]}, "own_bonds_Å": {"C1–C2": 1.38, "C2–C3": 1.45, "C3–H4": 1.1}, "bader_charge_e": -2.72, "bader_charges_e": {"C1": -1.24, "C2": -0.61, "C3": -0.95, "H4": 0.07}, "work_function_eV": {"clean": 4.54, "with_it": 4.52}, "d_band_centre_of_the_bonded_atoms_when_clean_eV": 0.95, "moment_of_the_cell_μB": {"clean": 2.07, "with_it": 1.01}, "largest_move_of_a_slab_atom_Å": 0.22, "wavenumbers_cm-1": "307 353 382 449 496 550 567 676 999 1026 1348 3008", "poses_and_their_eV_above_it_on_the_structures_mesh": [["C to 1 Si and 2 Ti (×2); C to 3 Ti", 0.0], ["C to 3 Ti; C to 2 Ti; C to 1 Si and 2 Ti", 0.27]], "structure_Å": "C1 0.00 0.00 1.08; C2 -1.15 0.76 1.03; C3 -1.32 2.17 1.31; H4 -1.10 2.54 2.32; Ti(s) -1.29 -1.03 -0.20; Ti(s) 0.46 1.70 -0.10; Si(s) 1.31 -0.79 0.07; Ti(s) -2.81 1.55 -0.14; Si(s) -1.26 3.60 -0.04"}, "doubts": ["Some of these results are doubtful; see the notes after them."], "notes_on_the_results": {"doubts": ["It has no spin in r²SCAN+rVV10, which would make the slab a stronger magnet. Its energy includes rev-vdW-DF2's change with spin less the clean slab's, of -0.01 eV.", "It had the program's warning on its electronic state: unconfirmed state."]}, "run_times": ["a search for a fragment's poses with the learned potential PET-MAD (94 atoms): 471 s on 16 vCPUs (AMD EPYC).", "relaxations with a learned potential, and not DFT (94 atoms): 17 s on one shared H100.", "rev-vdW-DF2 relaxation of a slab, 3 runs (90 to 94 atoms): 360 to 1,300 s each on 16 vCPUs (AMD EPYC, Intel Xeon).", "rev-vdW-DF2 single point on a slab, with a search for lower electronic states, 5 runs (90 to 94 atoms): 96 to 2,110 s each on 16 vCPUs (AMD EPYC, Intel Xeon).", "r²SCAN+rVV10 single point on a slab, with a search for lower electronic states, 2 runs (90 to 94 atoms): 176 to 187 s each on 16 vCPUs (AMD EPYC).", "optB88-vdW single point on a slab, with a search for lower electronic states, 2 runs (90 to 94 atoms): 1,603 to 2,158 s each on 16 vCPUs (Intel Xeon).", "RPBE single point on a slab, with a search for lower electronic states, 2 runs (90 to 94 atoms): 799 to 979 s each on 16 vCPUs (AMD EPYC, Intel Xeon).", "rev-vdW-DF2 force constants of an adsorbate by finite differences in the DFT code (94 atoms): 1,018 s on 16 vCPUs (AMD EPYC)."]}